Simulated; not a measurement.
{"formula": "Bi4CuTe7", "space_group": "P-3m1", "property": "Bader charges", "method": {"name": "r²SCAN+rVV10, with Bader's analysis of the density", "program": "our DFT code", "known_error": "In our tests on over 100 crystals, our DFT code's and VASP's mean charges of an element differed by 0.01 e in the median, and by about 0.3 e at most, in perchlorates, where our DFT code's match a calculation with all the electrons."}, "notes": ["Sites are numbered by element in the order of the structure's list, and are given only where an element's atoms differ by 0.05 e or more.", "A Bader charge is not an oxidation state: in a salt it's usually smaller, and in an alloy it also counts how the atoms share the space.", "Our own script averages the atoms' charges, and gives any maximum of the density on a bond between two like atoms of a non-metal or metalloid to those atoms.", "Electrons between the atoms, as in an electride, count as an atom's unless the density has a maximum there.", "The values leave out spin–orbit coupling."], "structure": {"cell": {"a": 4.301, "c": 24.067}, "sites": [["Bi", "2d", "1/3", "2/3", 0.1424], ["Bi", "2d", "1/3", "2/3", 0.4134], ["Cu", "1a", 0, 0, 0], ["Te", "1b", 0, 0, 0.5], ["Te", "2c", 0, 0, 0.2162], ["Te", "2d", "1/3", "2/3", 0.6597], ["Te", "2d", "1/3", "2/3", 0.9424]], "relaxed_in": "r²SCAN+rVV10", "starting_structure": "a calculated one from the Alexandria database"}, "values": {"mean_charges_e": {"Bi": 0.74, "Cu": 0.34, "Te": -0.47}, "charges_of_unlike_sites_e": {"Te1": -0.67, "Te2": -0.4, "Te3": -0.42, "Te4": -0.49}, "mean_basin_volumes_Å3": {"Bi": 26.8, "Cu": 15.0, "Te": 37.6}}, "ground_state": {"method": "r²SCAN+rVV10", "program": "our DFT code", "energy_above_hull_meV_per_atom": 57, "magnetic_order": "none"}, "notes_on_the_results": {"notes": ["The remaining notes are on the crystal's structure and ground state.", "The ground state's Fermi level lies about 0.2 eV below a gap of about 0.7 eV, with 1 hole between them for every 12 atoms."]}, "run_times": {"this_property": ["Our DFT code, r²SCAN+rVV10 single point with Bader charges (12 atoms, 288 k-points): 13 s on 16 vCPUs (Intel Xeon)."]}}